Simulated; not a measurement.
{"step": "Rh(C2H4)2(Cp)* → Rh(cyclo[CCHCHCHCH])(C2H4)2* + H*", "covered_by": "NH*, 14 in the cell, or 7.9 a nm²", "abbreviations": {"Cp": "cyclopentadienyl, C5H5"}, "face": "Rh(211)", "about": "Part of a network of reactions for the thermal atomic layer deposition of Rh on itself. The slab was cut from the crystal at rev-vdW-DF2's lattice (a = 3.811 Å), and is 8.4 Å thick, with its lowest 50% of atoms held. It has (111) terraces three atoms wide, between (100) steps. In rev-vdW-DF2's tests of this slab with Cl, CO and an adatom, a finer k-mesh than the energies' moved an energy of adsorption by up to 0.02 eV (1.3%), a wider cell (where the site was the same) by 0.006 eV (0.4%), and more held layers by 0.03 eV (1.7%), where the percentages are of those energies' mean size. The clean slab has no moment in rev-vdW-DF2, but r²SCAN+rVV10 has a magnetic state that is 2 meV an atom lower, which isn't used.", "method": "Plane-wave PAW DFT in our DFT code. rev-vdW-DF2 made the structures and vibrations, from starts that learned potentials proposed, and r²SCAN+rVV10, optB88-vdW and RPBE are single points on those structures. optB88-vdW is close kin to rev-vdW-DF2, so their agreement shows little. RPBE has no dispersion, so it binds large fragments too weakly, to the slab and to each other. A star marks what is adsorbed. Energies are electronic, with no zero-point energy unless they say so. PET-MAD ran with D3 dispersion. The slab is Rh120, with its lowest 60 atoms held, in a cell of 1.78 nm² by 27.5 Å, with a dipole correction. Its k-mesh is 2×2 shifted for structures and 2×2 shifted for energies, which are extrapolated from a Gaussian smearing of 0.2 eV. Each energy had a search for lower electronic states. rev-vdW-DF2's also tested for a magnet, and the other methods have spin only where it found one. In a bond or a structure the slab's atoms are marked (s) and the layer's (l), and z is from the slab's highest atom under the layer alone. Atoms count as bonded within 1.22 times the sum of their covalent radii plus 0.1 Å, and hollows of different stacking aren't told apart. Wavenumbers are with the slab held still, so by the reduced mass the stretch of a bond to one of its atoms is too low, by up to about half where that atom is much the lighter. The layer is held still too, so the stretch of a heavy atom's bond to one of its light atoms can be several times too low. The layer's copies are spectators, and whatever the equation names is added to them. Every structure has that same count, which stay whole on the slab but are arranged anew, and its energy is taken against the layer alone, as its own search arranged it, which needn't be the lowest way. What is added can squeeze the spectators into the rest of a small cell, which can cost more than on a wide face at this coverage. Only a metal atom that is added, bare or in a complex, may bond to spectators, and not if one of its ligands is their like. Any other bond to one counts as another species, and so as another step. Whether such a layer would form, or last at a process's temperature, isn't tested here. Each reactant and product is at its lowest found, in a cell of its own with the whole layer. But Rh(C2H4)2(Cp)* was sought by landing the free molecule, so a lower form may lie behind a barrier. A path may pass through such a form, and the values still count from the given one.", "the_layer_alone_in_rev-vdW-DF2": {"copies_by_their_bonds": {"N to 3 Rh": 10, "N to 4 Rh": 4}}, "search": "The learned potential PET-MAD began 18 scans and 40 guesses with the bonds half made, tried tops in 64 further arrangements of the spectators, and refined the lowest. DFT tried 3 of its lowest paths, and a lower one may exist. Moves between sites, of the spectators too, are taken to be faster than the step.", "known_errors": ["Against 15 barriers of small molecules on Ru, Rh, Ir and NiAl, derived from measurements (three are those of functionals that match molecular beams, one of them RPBE), the mean absolute error was 0.41 eV (46% of the mean size) in rev-vdW-DF2, 0.50 (55%) in r²SCAN+rVV10, 0.35 (39%) in optB88-vdW and 0.16 (18%) in RPBE. On average rev-vdW-DF2 put the 7 from the gas 0.56 eV (77%) too low, the 5 splittings on the surface 0.29 eV (31%) too low and the 3 recombinations 0.28 eV (22%) too high. In rev-vdW-DF2, 29 differences between them of over 0.2 eV (0.87 on average) were 58% off, and 86% had the right sign. So rev-vdW-DF2 missed our pass mark (0.2 eV and 25%, with differences under 50% off and 85% right in sign). RPBE met it. Trends between faces are barely tested. No measured case had a halogen, a precursor or a large ligand, or was on Mo or a silicide.", "In all 26 whole reactions that were checked against tabulated enthalpies (of metal halides, carbonyls and RuO₄), all four methods put the way from the gaseous precursor to the film too far uphill, by a mean 1.6 to 1.9 eV a molecule (47% to 57% of the mean size). Their spread doesn't show this error, and how it's shared among the steps is unknown.", "That check is of clean faces. Among spectators only two values were checked, water's binding among O on Ru and CO's barrier to burning among O on Rh (with 0.44 of a layer, against the measured 0.5), and the mean absolute error was 0.18 eV (20% of the mean size) in rev-vdW-DF2, 0.33 (37%) in r²SCAN+rVV10, 0.18 (21%) in optB88-vdW and 0.27 (30%) in RPBE. These are too few for a pass.", "A lower arrangement may exist. A fragment that is no step's reactant has seldom had such a start.", "Of 161 random states and tops on covered faces, a search twice as long from another seed found one lower by over 0.1 eV for 29 (18%), by 1.12 eV at most, and only a higher one for 25. It found one for 1 of the 2 that had none.", "In 14 random cases with no spin in the narrower cells, VASP's r²SCAN+rVV10 gave the saddles' heights over their two ends within 0.008 eV of this program's on average (1.0% of their mean size), and 0.04 eV at worst."], "outcome": "The top is a saddle that was converged on DFT's forces, with a negative curvature along its mode. DFT relaxations from its two sides gave the structures before and after it. Those could stop at 0.05 eV/Å, so either may be a shelf and no true minimum.", "top_above_the_reactants_eV": {"covered": {"rev-vdW-DF2": 0.92, "r²SCAN+rVV10": 0.85, "optB88-vdW": 1.04, "RPBE": 1.47, "range": "0.62 eV, 58% of their mean size (0.19 eV without RPBE)"}}, "top_above_the_free_molecule_eV": {"covered": {"rev-vdW-DF2": 0.06, "r²SCAN+rVV10": -0.22, "optB88-vdW": 0.0, "RPBE": 1.78, "range": "2.00 eV, 388% of their mean size (0.28 eV without RPBE)", "signs": "differ"}}, "rates": {"about": "By transition-state theory, at kT/h over the highest in free energy of the top and the two sides, with no tunnelling, diffusion or count of equivalent paths. Where two fragments meet, a constant is per site, and is to be multiplied by both coverages. The adsorbate's atoms vibrate harmonically on a rigid slab, with imaginary modes and those under 50 cm⁻¹ raised to that, which understates the entropy of what is loosely bound. They leave out the layer's own vibrations and the entropy of its arrangements. The products apart have no energy here, so no rise to them is counted.", "°C": [200, 300, 400], "forward": {"rev-vdW-DF2_zero_point_change_to_the_top_eV": -0.15, "rev-vdW-DF2_prefactor_over_the_top_at_300_°C_per_s": "9.7e+11", "log10_rate_constant_per_s": {"rev-vdW-DF2": [3.7, 5.1, 6.2], "r²SCAN+rVV10": [4.4, 5.8, 6.7], "optB88-vdW": [2.4, 4.1, 5.3], "RPBE": [-2.2, 0.3, 2.1], "range": [6.6, 5.5, 4.6], "range_without_RPBE": [2.0, 1.7, 1.4]}}, "from_the_gas": {"about": "Of an ideal gas that is trapped at every collision, and then either leaves or takes this step, on 15 sites a nm². It assumes a free way to where the path begins, which may be a ready hole in the layer, so the real chance may be orders of magnitude lower.", "collisions_per_site_and_s_at_10_Pa": [5400.0, 4900.0, 4500.0], "log10_chance_per_collision_if_the_way_in_is_free": {"rev-vdW-DF2": [-5.7, -5.6, -5.5], "r²SCAN+rVV10": [-2.7, -3.1, -3.4], "optB88-vdW": [-5.0, -5.0, -5.0], "RPBE": [-23.9, -20.6, -18.3], "range": [21.2, 17.5, 14.9], "range_without_RPBE": [3.0, 2.5, 2.1]}}}, "in_rev-vdW-DF2": {"apart": {"Rh(C2H4)2(Cp)*": "it lies clear of the slab"}, "along_the_path": {"before": {"eV_against_the_top_on_the_structures_mesh": -0.86, "parting_C18–H19_Å": 1.09, "bonded": "it lies clear of the slab"}, "top": {"eV_against_the_top_on_the_structures_mesh": 0.0, "parting_C18–H19_Å": 1.62, "bonded": "C to 1 Rh; H to 1 Rh"}, "after": {"eV_against_the_top_on_the_structures_mesh": -0.55, "parting_C18–H19_Å": 3.06, "bonded": "C to 1 Rh; H to 3 Rh"}}, "at_the_top": {"bonds_to_the_slab_Å": {"C18–Rh(s)": [2.06], "H19–Rh(s)": [1.61]}, "own_bonds_Å": {"Rh1–C2": 2.14, "Rh1–C5": 2.13, "C2–C5": 1.42, "Rh1–C8": 2.11, "Rh1–C11": 2.13, "C8–C11": 1.42, "Rh1–C14": 2.25, "Rh1–C16": 2.25, "C14–C16": 1.42, "Rh1–C18": 2.34, "C16–C18": 1.45, "Rh1–C20": 2.27, "C18–C20": 1.43, "Rh1–C22": 2.18, "C14–C22": 1.43, "C20–C22": 1.44}, "bader_charge_e": -0.17, "bader_charges_e": {"Rh1": 0.49, "C2": -0.1, "C5": -0.13, "C8": -0.09, "C11": -0.12, "C14": -0.09, "C16": -0.1, "C18": -0.16, "C20": -0.1, "C22": -0.11}, "work_function_eV": {"the_layer_alone": 3.48, "with_it": 3.47}, "wavenumbers_cm-1": "841i 38 45 51 80 81 141 143 167 209 220 224 248 329 334 376 415 426 489 518 573 579 595 728 739 761 789 807 810 816 824 846 873 878 918 929 943 956 980 990 1009 1039 1107 1173 1176 1182 1189 1194 1287 1317 1367 1391 1412 1425 1470 1482 1879 2987 2996 3011 3012 3062 3068 3092 3096 3105 3118 3127 3151", "to_the_nearest_spectators_Å": ["H6–H(l) 2.05", "H7–H(l) 2.15", "H21–H(l) 2.34"]}}, "notes": ["Rh(C2H4)2(Cp)* is bound differently on the clean face (Rh to 5 Rh; C to 1 Rh (×5)), so the two faces' values are of unlike states.", "The clean face's top is no saddle.", "The two faces' tops are bound in unlike ways, so their difference includes a change of path.", "In RPBE the reactant lies above the free molecule at this structure, so barriers and rates from that state mean little there."], "doubts": ["Some of these results are doubtful; see the notes after them."], "notes_on_the_results": {"doubts": ["Rh(C2H4)2(Cp)* on the clean face has a ring that lies on the slab, and holds its Rh by only one carbon, so it's well on the way to splitting.", "In rev-vdW-DF2 3 of 4 starts of Rh(C2H4)2(Cp)* on the clean face didn't stay as they were. The lowest of those became Rh(C2H4)* + (Cp)* + C2H4*, 1.59 eV below the given state, which may be short-lived."]}, "run_times": ["a search for a fragment's layers with the learned potential PET-MAD (200 atoms): 6,459 s on 16 vCPUs (Intel Xeon).", "anneals by molecular dynamics, and relaxations with a learned potential, and not DFT (148 atoms): 104 s on one shared H100.", "relaxations with a learned potential, and not DFT (148 atoms): 1 s on one shared H100.", "rev-vdW-DF2 relaxation of a slab in our DFT code, 4 runs (148 atoms): 178 to 219 s each on 16 vCPUs (AMD EPYC).", "rev-vdW-DF2 single point on a slab in our DFT code, with a search for lower electronic states, 4 runs (148 to 171 atoms): 104 to 1,716 s each on 16 vCPUs (AMD EPYC, Intel Xeon).", "a search for a fragment's poses with the learned potential PET-MAD (143 atoms): 2,230 s on 16 vCPUs (AMD EPYC).", "a search for a step's saddles with the learned potential PET-MAD, 2 runs (143 to 171 atoms): 2,086 to 4,413 s each on 16 vCPUs (AMD EPYC).", "a search for a fragment's poses among spectators with the learned potential PET-MAD (171 atoms): 2,550 s on 16 vCPUs (AMD EPYC).", "rev-vdW-DF2 search for a saddle and its ends in our DFT code, with the learned potential PET-MAD choosing the steps (171 atoms): 4,570 s on 16 vCPUs (Intel Xeon).", "r²SCAN+rVV10 single point on a slab in our DFT code, with a search for lower electronic states, 2 runs (148 to 171 atoms): 378 to 579 s each on 16 vCPUs (Intel Xeon).", "optB88-vdW single point on a slab in our DFT code, with a search for lower electronic states, 2 runs (148 to 171 atoms): 122 to 132 s each on 16 vCPUs (AMD EPYC, Intel Xeon).", "RPBE single point on a slab in our DFT code, with a search for lower electronic states, 2 runs (148 to 171 atoms): 94 to 211 s each on 16 vCPUs (AMD EPYC, Intel Xeon).", "rev-vdW-DF2 force constants of an adsorbate by finite differences in our DFT code, 4 runs (171 atoms): 2,176 to 6,542 s each on 16 vCPUs (AMD EPYC, Intel Xeon)."]}